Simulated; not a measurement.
{"title": "A matched pair for the selective deposition of Ru: Ru(tmm)(CO)₃, with Hacac as the inhibitor, on W(110) and on SiO₂", "precursor": "Ru(tmm)(CO)₃ [tricarbonyl(trimethylenemethane)ruthenium]", "inhibitor": "Hacac [acetylacetone (enol)]", "co-reactant": "H₂ [hydrogen]", "series": ["Selective deposition: Ru(tmm)(CO)₃ [tricarbonyl(trimethylenemethane)ruthenium], after Hacac [acetylacetone (enol)], on two surfaces. The first is each member in turn, and the second is amorphous SiO₂ with 4.1 OH per nm²", "Selective deposition: each precursor, after Hacac [acetylacetone (enol)], on two surfaces. The first is bare W(110), and the second is amorphous SiO₂ with 4.1 OH per nm²", "Selective deposition: Ru(tmm)(CO)₃ [tricarbonyl(trimethylenemethane)ruthenium], after each inhibitor, on two surfaces. The first is bare W(110), and the second is amorphous SiO₂ with 4.1 OH per nm²"], "method": "Plane-wave PAW DFT, on periodic slabs. Learned potentials quenched any glass and proposed the poses and paths, and r²SCAN+rVV10 refined the lowest, so it gives the structures, bond lengths and charges. The other functionals' energies are single points on those structures, with hybrids only where the slab has a gap. A lower pose or path may exist, and only a few sorts of first reaction were searched. On a layer those were up to three sorts at what is left of the surface, and one attack on the inhibitor.", "known_errors": "Such calculations failed our test of whether they predict a measured selectivity. A kinetic rule, which we fixed beforehand, turned their energies into a call of growth on one surface, on the other, or with no selectivity. It was right for 22 of 50 published cases (44%), where always saying “no selectivity” is right for 25. Of the 25 selective cases it got 6 and had 3 backwards, and it called 9 of the other 25 selective. Where all the functionals agreed it was right for 19 of 38. On 24 further cases it got 11, as does that same guess. This tests the slabs, the energies and that rule together, and says nothing of any one energy's accuracy. The simpler comparisons of rates that are given here weren't tested themselves, and neither they nor the methods' agreement should be read as a forecast of whether or where a film grows. Each surface is one small, ideal patch, which is taken to stay as it is. A rate is that of the most reactive site that was found, however scarce, so a face with few such sites can seem as reactive as one with many. Steps, grain boundaries, dirt, later reactions, the precursor's decomposition in the gas and the growth of nuclei are left out, so a ratio of first steps' rates isn't a film's selectivity. This method's transition states missed our check against measurements: r²SCAN+rVV10 put 18 of 19, mostly of small molecules on silicon and metals, lower against the gas than experiments do, and was off by 0.38 eV on average (76% of their mean size, or 3.7 decades in a rate at 250 °C), and rev-vdW-DF2 by 0.30 eV (59%). A second check judged r²SCAN+rVV10's mean errors by pass marks that we fixed beforehand. Its measurements are mostly of small molecules, and its desorptions mostly of weakly bound ones, near 200 K. The 55 free-energy barriers to desorption from metals were 22% off, mostly too high, which passes, but is no better than guessing one value for all (rev-vdW-DF2 was 30% off, mostly too low, and misses). Without Au and Ag r²SCAN+rVV10's error is 32%, which would miss. The 31 on bare oxides and graphite were 18% off, which passes (rev-vdW-DF2 was 29% off, and misses). The 20 prefactors of desorption were 1.5 decades off, mostly too high, which only just passes, but is no better than guessing one value for all. The 16 free-energy barriers to a first reaction on metals were 26% off, mostly too low, which misses (rev-vdW-DF2 was 26% off, mostly too low, and misses). The 14 free-energy barriers to a layer's decomposition on metals were 51% off, mostly too high, which misses, and is no better than guessing one value for all (rev-vdW-DF2 was 50% off, and misses). The worst was four times too high, in a perfect layer that left its fragments no free site, and 3 more layers gave no value. The 10 chances that a precursor reacts at a collision were 4.2 decades off, too high in 8, which misses, and is no better than guessing one value for all (rev-vdW-DF2 was 4.0 decades off, too high in 8, and misses). About half of those references are our estimates from the dose that saturates a face, whereas the calculation is for its best site. The 12 chances that H₂ or CH₄ reacts at a collision with a metal were 1.6 decades off, too high in 12, which passes (rev-vdW-DF2 was 1.0 decades off, too high in 10, and passes). The 43 full layers' densities were 27% off, which misses. On metals the outcome was right for 42 of 43 molecules that react on heating, and 18 of 27 that leave whole, which misses. Another 5 of its slowest cases hadn't ended. No rate was checked for a precursor of Mo, Ru or Hf, on a native oxide, or for any precursor on a layer. The SiO₂ slab isn't in its lowest form. The values here count from the slab as it was prepared, unless they say otherwise.", "definitions": "Energies are electronic ones, in eV, with no zero-point term. A binding energy, a top and a reaction energy count from the surface and the molecule apart, and are negative where they lie lower. A reaction's top is its highest saddle, or what stands in for one, and its products may lie higher still. Its barrier is that top above the whole molecule's bound state, as it's given. No barrier was searched between that state and the gas or a path's start, so the desorption barrier is taken as the binding's size. A reaction's values are those of the site where its path was followed, and its product may lie lower at another. A table of the fastest reaction's rates takes each method's own fastest at each temperature. But on a layer each reaction's way in from the gas was followed too, and gives the top where it's the harder step. A layer's loss counts from the intact layer, with any co-reactant apart. It's that of one of the better-held molecules, so a weaker one may go sooner, and the last ones later. A method that has no value for it is given r²SCAN+rVV10's in the fates. Those and the uptakes are a freshly dosed layer's, before any co-reactant. A star marks what is bound to the surface, and ·H a molecule or ligand that has taken up a hydrogen.", "rates": {"about": "Rates are by transition-state theory, from each named method's energies on r²SCAN+rVV10's structures, with a value for each temperature. The spread is the range of the methods' logarithms. rev-vdW-DF2 and optB88-vdW are close kin, so their agreement shows little. Gases are ideal, with their translation, rigid rotation, symmetry number and spin. Calculated vibrations are r²SCAN+rVV10's harmonic ones, of the whole molecule and of the surface's light atoms that it engages. A small imaginary one counts as real, and any under 50 cm⁻¹ is raised to that. Estimated vibrations come from a rule of ours, which turns a gas's rigid motions into soft vibrations and is fitted to calculated ones, so their prefactors are only typical ones. On 919 calculated states, most of them outside that fit, it misses the free energy's thermal part by 12% on average (about 13-fold in a rate at 280 °C), and by far more with bulky ligands, so it's shifted to match a like calculated state where there is one. For a bulky precursor that is bonded or reacting on an insulator's layer, that shift instead comes from fits of ours to how tightly its structure is held, made on about 4,000 calculated states. With each face left out in turn, they miss those states' thermal part by 5% on average (about threefold in a rate at 250 °C). They're less sure in the most crowded states, and at a top that is no saddle. On a conductor's layer the same fits are used, and are less sure, since they were made on insulators. They're corrected there by half of their mean miss on the clean face, for that precursor or else for others. Every site is taken to cover 0.2 nm², to match the calculated one, to ignore its neighbours and to trap each molecule that strikes it while it's empty. Desorption follows from that by detailed balance. “At once” marks a constant over kT/h, about 10¹³ s⁻¹, where this theory fails and no spread is given. A reaction's rate is how fast an unreacted site is converted for good, if that were its only reaction. A product can fall back until its by-product leaves, or until a further step uses it up, which is assumed to take a second. Only the time that a site spends unreacted is counted, so a rate can exceed that step's. A layer's group that leaves as a molecule counts as lost only once it's in the gas. An H atom that splits off an arriving molecule on a metal is assumed not to return. The rate includes the wait for a molecule, so it can't exceed the collisions, and methods that all reach that limit may still differ on the barrier. Tunnelling, other conformers and a weakly bound molecule's free gliding are left out, so the spread isn't the whole error. These are single steps on an ideal face, and not rates of growth.", "celsius": [150, 250, 350], "pressures_Pa": {"precursor": 10, "inhibitor": 100, "co-reactant": 100}}, "surfaces": {"W(110)": {"is": "bare W(110)", "work_function_eV": {"r²SCAN+rVV10": 4.99}}, "SiO₂": {"is": "amorphous SiO₂ with 4.1 OH per nm²", "note": "This is one patch of 1.5 nm² of one glass, whose sites differ from each other and from other patches'. It has strained small rings, and hollows about 5 Å deep.", "its_form_here": "These are the values of another form of the surface, 0.02 eV below the prepared one in r²SCAN+rVV10, to which it relaxed once a molecule was taken off.", "slab's_band_edges_from_the_vacuum_eV": {"r²SCAN+rVV10": {"highest_filled": -7.92, "lowest_empty": -1.73}, "HSE06-D3(BJ)": {"highest_filled": -8.86, "lowest_empty": -1.55}}}}, "precursor_on_the_clean_surfaces": {"W(110)": {"cell": "1.13 nm², 64 atoms before the gas, 3×3 k-points and 540 eV", "doubts": ["Some of these results are doubtful; see the notes after them."], "whole_molecule": {"held_by": "12 bonds between its C and the face's W, 3 bonds between its Ru and the face's W, 3 bonds between its O and the face's W and 1 bond between its H and the face's W", "shortest_distances_Å": {"its C to the face's W": 2.08, "its Ru to the face's W": 2.59, "its O to the face's W": 2.01}, "its_most_stretched_bond": "Ru–C, by 74%", "bader_charge_of_the_bound_molecule_e": -3.31, "binding_energy_eV": {"r²SCAN+rVV10": -6.13, "rev-vdW-DF2": -5.33, "optB88-vdW": -4.94, "spread": "1.19 eV (19%)"}, "vibrations": "calculated", "desorption": {"log10_prefactor_per_second_at_250_C": 20.8, "log10_rate_constant_per_second": {"r²SCAN+rVV10": [-54.1, -39.7, -30.1], "rev-vdW-DF2": [-44.6, -32.0, -23.6], "optB88-vdW": [-39.9, -28.3, -20.4], "spread": [14.2, 11.4, 9.7]}}}, "fastest_reaction_by_r²SCAN+rVV10_at_250_C": {"equation": "Ru(tmm)(CO)₃ → C₇H₅O₃Ru* + H*, by C–H scission", "sort": "scission of one of its C–H bonds", "lengths_at_its_top_Å": {"C–H, parting": 1.66}, "bader_charge_of_the_gas's_atoms_at_its_end_e": -3.99, "reaction_energy_eV": {"r²SCAN+rVV10": -6.82, "rev-vdW-DF2": -5.94, "optB88-vdW": -5.52, "spread": "1.30 eV (19%)"}, "vibrations": "calculated", "log10_prefactor_per_second_at_250_C": 13.5}, "other_reactions": [{"equation": "Ru(tmm)(CO)₃ → Ru(tmm)(CO)₂* + CO*", "doubts": ["Some of these results are doubtful; see the notes after them."], "r²SCAN+rVV10": {"reaction_energy_eV": -6.37}, "notes_on_the_results": {"doubts": ["At 250 °C its product mostly falls back.", "Its reaction energy is that of a lower form of the product, to which no way was calculated."]}}, {"equation": "Ru(tmm)(CO)₃ → Ru(CO)₃* + tmm*", "doubts": ["Some of these results are doubtful; see the notes after them."], "r²SCAN+rVV10": {"reaction_energy_eV": -6.42}, "notes_on_the_results": {"doubts": ["One of its bonds parts where no saddle was located, so its saddle is that of another stage.", "Its reaction energy is that of a lower form of the product, to which no way was calculated."]}}], "notes_on_the_results": {"doubts": ["The bound molecule has a bond far longer than in the gas (Ru–C, by 74%), so it's only loosely called whole. Its binding, and the barriers that count from it, are those of a molecule that has already opened or partly come apart."]}}, "SiO₂": {"whole_molecule": {"held_by": "1 hydrogen bond between its O and the face's H", "shortest_distances_Å": {"its O to the face's H": 2.04}, "bader_charge_of_the_bound_molecule_e": 0.04, "binding_energy_eV": {"r²SCAN+rVV10": -0.86, "rev-vdW-DF2": -0.73, "optB88-vdW": -1.06, "HSE06-D3(BJ)": -0.93, "ωB97M-V": -0.89, "spread": "0.33 eV (38%)"}, "vibrations": "calculated", "desorption": {"log10_prefactor_per_second_at_250_C": 17.6, "log10_rate_constant_per_second": {"r²SCAN+rVV10": [8.8, 10.5, 11.6], "rev-vdW-DF2": [10.3, 11.7, 12.7], "optB88-vdW": [6.3, 8.5, 9.9], "HSE06-D3(BJ)": [7.9, 9.8, 11.0], "ωB97M-V": [8.4, 10.2, 11.4], "spread": [4.0, 3.2, 2.8]}}}, "fastest_reaction_by_r²SCAN+rVV10_at_250_C": {"equation": "O–H* + Ru(tmm)(CO)₃ → O–Ru(CO)₃(tmm·H)*", "doubts": ["Some of these results are doubtful; see the notes after them."], "sort": "addition of the face's O–H to its tmm ligand and its Ru", "lengths_at_its_top_Å": {"O–H, parting": 1.51, "H–C, forming": 1.3, "Ru–O, forming": 3.41}, "bader_charge_of_the_gas's_atoms_at_its_end_e": 0.73, "reaction_energy_eV": {"r²SCAN+rVV10": -1.23, "rev-vdW-DF2": -1.05, "optB88-vdW": -1.39, "HSE06-D3(BJ)": -1.19, "ωB97M-V": -1.33, "spread": "0.34 eV (28%)"}, "vibrations": "calculated", "log10_prefactor_per_second_at_250_C": 12.0, "notes_on_the_results": {"doubts": ["By r²SCAN+rVV10 at 250 °C its product mostly falls back, so its rate rests on the assumed further step, and would be higher if that is quicker.", "Its reaction energy is that of a lower form of the product, to which no way was calculated."]}}, "other_reactions": [{"equation": "Ru(tmm)(CO)₃ → Ru(tmm)(CO)₂* + CO", "doubts": ["Some of these results are doubtful; see the notes after them."], "r²SCAN+rVV10": {"reaction_energy_with_the_by_product_in_the_gas_eV": 0.93}, "notes_on_the_results": {"doubts": ["Its saddle is very loose, or another motion's."]}}]}}, "inhibitor_on_the_clean_surfaces": {"W(110)": {"cell": "1.13 nm², 64 atoms before the gas, 3×3 k-points and 540 eV", "whole_molecule": {"held_by": "2 bonds between its O and the face's W and 6 bonds between its C and the face's W", "shortest_distances_Å": {"its O to the face's W": 2.01, "its C to the face's W": 2.2}, "its_most_stretched_bond": "C–O, by 11%", "bader_charge_of_the_bound_molecule_e": -1.36, "binding_energy_eV": {"r²SCAN+rVV10": -3.12, "rev-vdW-DF2": -2.61, "optB88-vdW": -2.42, "spread": "0.70 eV (22%)"}, "vibrations": "calculated", "desorption": {"log10_prefactor_per_second_at_250_C": 20.7, "log10_rate_constant_per_second": {"r²SCAN+rVV10": [-16.9, -9.7, -4.8], "rev-vdW-DF2": [-10.7, -4.7, -0.6], "optB88-vdW": [-8.5, -2.9, 0.9], "spread": [8.4, 6.8, 5.7]}}}, "fastest_reaction_by_r²SCAN+rVV10_at_250_C": {"equation": "Hacac → C₅H₇O₂* + H*, by C–H scission", "doubts": ["Some of these results are doubtful; see the notes after them."], "sort": "scission of one of its C–H bonds", "lengths_at_its_top_Å": {"C–H, parting": 1.46}, "bader_charge_of_the_gas's_atoms_at_its_end_e": -1.91, "vibrations": "calculated", "log10_prefactor_per_second_at_250_C": 13.2, "notes_on_the_results": {"doubts": ["Its reaction energy is that of a lower form of the product, to which no way was calculated."]}}, "other_reactions": [{"equation": "Hacac → acac* + H*, by O–H scission"}]}, "SiO₂": {"whole_molecule": {"held_by": "1 hydrogen bond between its O and the face's H", "shortest_distances_Å": {"its O to the face's H": 1.67}, "bader_charge_of_the_bound_molecule_e": 0.05, "binding_energy_eV": {"r²SCAN+rVV10": -1.15, "rev-vdW-DF2": -1.07, "optB88-vdW": -1.32, "HSE06-D3(BJ)": -1.18, "ωB97M-V": -1.15, "spread": "0.25 eV (22%)"}, "vibrations": "calculated", "desorption": {"log10_prefactor_per_second_at_250_C": 18.1, "log10_rate_constant_per_second": {"r²SCAN+rVV10": [5.5, 7.9, 9.5], "rev-vdW-DF2": [6.5, 8.7, 10.2], "optB88-vdW": [3.5, 6.3, 8.2], "HSE06-D3(BJ)": [5.1, 7.6, 9.3], "ωB97M-V": [5.5, 7.9, 9.6], "spread": [3.0, 2.4, 2.0]}}}, "fastest_reaction_by_r²SCAN+rVV10_at_250_C": {"equation": "OH* + Hacac → acac* + H₂O", "doubts": ["Some of these results are doubtful; see the notes after them."], "sort": "condensation of its O–H with the face's O–H group", "lengths_at_its_top_Å": {"O–H, parting": 1.37, "Si–O, parting": 1.82, "H–O, forming": 1.07, "Si–O, forming": 1.77}, "desorption_barrier_of_the_by_product_eV": {"r²SCAN+rVV10": 0.53, "rev-vdW-DF2": 0.36, "optB88-vdW": 0.45, "HSE06-D3(BJ)": 0.33, "ωB97M-V": 0.49, "spread": "0.20 eV (38%)"}, "vibrations": "calculated", "log10_prefactor_per_second_at_250_C": 11.8, "notes_on_the_results": {"doubts": ["A stretch of its way has no located saddle, and a higher one may lie there."]}}, "other_reactions": [{"equation": "Hacac → acac* + H*, by O–H scission, opening one of the face's Si–O bonds", "notes_on_the_results": {"doubts": ["At 250 °C its product mostly falls back."]}}]}}, "inhibitor_layers": {"W(110)": {"form": "a layer of C₅H₇O₂ from Hacac, held by C–W and O–W bonds (Hacac → C₅H₇O₂* + ½ H₂)", "molecules_in_the_cell": 4, "molecules_per_nm2": 2.7, "height_Å": 4.1, "bonds_to_the_face": {"C–W": {"for_each_molecule": 4.0, "mean_Å": 2.34}, "O–W": {"for_each_molecule": 4.5, "mean_Å": 2.16}}, "share_of_the_face_hidden_from_above": 0.91, "widest_opening_from_above_Å": 1.3, "widest_opening_with_one_missing_Å": 5.1, "energy_of_adding_the_first_eV": {"r²SCAN+rVV10": -3.42, "rev-vdW-DF2": -3.03, "optB88-vdW": -3.04, "spread": "0.39 eV (11%)"}, "loss_by_H₂": {"equation": "C₅H₇O₂* + H₂ → Hacac + H*", "doubts": ["Some of these results are doubtful; see the notes after them."], "note": "In r²SCAN+rVV10 its top is crossed far faster than this, and the rate is set by the escape of what leaves.", "reaction_energy_with_the_by_product_adsorbed_eV": {"r²SCAN+rVV10": -0.29, "rev-vdW-DF2": -0.16, "optB88-vdW": -0.09, "spread": "0.20 eV (69%)"}, "reaction_energy_with_the_by_product_in_the_gas_eV": {"r²SCAN+rVV10": 2.28, "rev-vdW-DF2": 2.05, "optB88-vdW": 2.12, "spread": "0.23 eV (10%)"}, "vibrations": "calculated", "log10_rate_per_molecule_per_second": {"r²SCAN+rVV10": [-22.6, -14.3, -8.9], "rev-vdW-DF2": [-17.8, -10.5, -6.6], "optB88-vdW": [-17.8, -10.8, -7.1], "spread": [4.8, 3.8, 2.3]}, "notes_on_the_results": {"doubts": ["The layer is crowded, in that its weakest molecule gains 0.5 eV less than a lone one in r²SCAN+rVV10. Any one molecule's loss can relieve that, so a fast loss may only thin the layer."]}}}, "SiO₂": {"doubts": ["Some of these results are doubtful; see the notes after them."], "molecules_in_the_cell": 1, "molecules_per_nm2": 0.7, "height_Å": 4.3, "bonds_to_the_face": {"O–Si": {"for_each_molecule": 2.0, "mean_Å": 1.82}}, "hydrogen_bonds": {"the face's O–H to its O": {"for_each_molecule": 1.0, "mean_Å": 1.97}}, "share_of_the_face_hidden_from_above": 0.24, "widest_opening_from_above_Å": 8.0, "face's_protons_left_in_the_cell": {"O–H": 7}, "energy_of_adding_the_first_eV": {"r²SCAN+rVV10": -1.19, "rev-vdW-DF2": -1.0, "optB88-vdW": -1.19, "HSE06-D3(BJ)": -1.16, "ωB97M-V": -1.25, "spread": "0.25 eV (21%)"}, "notes_on_the_results": {"doubts": ["By r²SCAN+rVV10 this form wouldn't be taken up in 100 s at 100 Pa and then stay for a second, between 100 and 300 °C, so the layer may not form.", "The layer that we call full hides 24% of the face, not counting the face's own groups, and has an opening 8.0 Å wide. One more molecule can be added, and only our criterion on its energy stops the layer there."]}}}, "precursor_on_a_full_layer": {"W(110)": {"cell": "1.48 nm², with 140 atoms in the slab and its layer, 2×2 k-points and a cutoff of 540 eV", "not_searched": ["The clean face's reaction Ru(tmm)(CO)₃ → Ru(CO)₃* + tmm* wasn't searched here.", "The products of scission of its Ru–CO bond didn't keep their bonds as DFT relaxed them."], "whole_molecule": {"held_by": "no bond or hydrogen bond, going by distances", "shortest_distances_Å": {"its H to an inhibitor's H": 2.13}, "height_of_its_Ru_above_the_undisturbed_layer's_highest_heavy_atom_Å": 3.4, "bader_charge_of_the_bound_molecule_e": -0.01, "binding_energy_eV": {"r²SCAN+rVV10": -0.49, "rev-vdW-DF2": -0.4, "optB88-vdW": -0.58, "spread": "0.18 eV (37%)"}, "vibrations": "estimated", "desorption": {"log10_rate_constant_per_second": {"r²SCAN+rVV10": ["at once", "at once", "at once"], "rev-vdW-DF2": ["at once", "at once", "at once"], "optB88-vdW": [12.0, "at once", "at once"]}}}}, "SiO₂": "It wasn't calculated, since this layer isn't shown to stay at any of these temperatures, by any of the methods."}, "precursor_on_a_layer_with_one_molecule_missing": {"W(110)": {"cell": "1.48 nm², with 126 atoms in the slab and its layer, 2×2 k-points and a cutoff of 540 eV", "not_searched": ["No further reaction was searched, since in the learned potential the precursor reacts freely with the face itself."], "whole_molecule": {"held_by": "bonding of its C to the face's W, bonding of its O to the face's W and bonding of its Ru to the face's W", "shortest_distances_Å": {"its C to the face's W": 2.12}, "height_of_its_Ru_above_the_undisturbed_layer's_highest_heavy_atom_Å": -0.9, "bader_charge_of_the_bound_molecule_e": -2.91, "binding_energy_eV": {"r²SCAN+rVV10": -4.81, "rev-vdW-DF2": -4.27, "optB88-vdW": -4.03, "spread": "0.78 eV (16%)"}, "vibrations": "estimated", "desorption": {"log10_prefactor_per_second_at_250_C": 20.4, "log10_rate_constant_per_second": {"r²SCAN+rVV10": [-37.0, -26.0, -18.6], "rev-vdW-DF2": [-30.6, -20.8, -14.2], "optB88-vdW": [-27.7, -18.5, -12.3], "spread": [9.3, 7.5, 6.3]}}}, "fastest_reaction_by_r²SCAN+rVV10_at_250_C": {"equation": "Ru(tmm)(CO)₃ → C₇H₅O₃Ru* + H*, by C–H scission", "sort": "scission of one of its C–H bonds", "lengths_at_its_top_Å": {"C–H, parting": 1.49}, "reaction_energy_eV": {"r²SCAN+rVV10": -5.11, "rev-vdW-DF2": -4.49, "optB88-vdW": -4.15, "spread": "0.96 eV (19%)"}, "vibrations": "estimated", "log10_prefactor_per_second_at_250_C": 12.7}}, "SiO₂": "It wasn't calculated, since this layer isn't shown to stay at any of these temperatures, by any of the methods."}, "comparison": {"about": "These are calculated steps on ideal slabs, and no forecast of whether or where a film grows, even where the methods agree. A rule that we built on such steps called 22 of 50 published cases of selective deposition rightly (44%), where always saying “no selectivity” gets 25. What follows comes from the same states as the rates above. The precursor's uptake is how often an empty site gains it for at least a second. Where the bound molecule stays that long, every collision is assumed to count, less any that a calculated saddle before that state turns back. Otherwise it's the collisions times the chance of its likeliest reaction that leaves its central atom there. It has a range where a product can fall back or carry that atom off, or where the whole molecule, if it ignored its neighbours, would fill most sites but leaves within a second, as the further step that uses that state up takes a second or no time. Where r²SCAN+rVV10 has a by-product leave within that second, its calculated exit is the further step, and gives no range. By our own criterion the inhibitor stays where a lone molecule takes the layer's form within 100 s at 100 Pa, and then can't return to the gas within a second. A form that loses an H to a metal, or an acidic one to a bare metallic nitride's N or a metal's adsorbed O (whose hop to the metal is assumed), stays instead unless it's over 0.2 eV uphill in free energy, with that H adsorbed or gone as H₂ at 0.1 Pa, and always where we lack the H's energy. The layer is then taken to be complete, unless heat removes one of its molecules, or takes one over the top of a scission on a metal (other than a β hydrogen's), within a second, which may only thin it, and the precursor then has no rate. Nor has it where a form that wouldn't last crosses such a top, or loses one of two fragments other than H, sooner than it returns to the gas. Otherwise, where no form stays the surface is taken to be clean, though a few molecules may still break there, and where only another form does, whose layer wasn't calculated, the precursor has no rate. A layer is full by our own cut-off on what a further molecule gains, and a missing molecule's site is as it was before the inhibitor came. Further bonds, cross-links and reactions of a molecule's leftover ligands are left out, and only a few sorts of loss were searched. A form that has given off a by-product is assumed not to return, though on a hydroxylated oxide it might, by taking a neighbouring OH's proton.", "the_inhibitor's_fate": {"W(110)": {"note": "These leave out its decomposition, which has no calculated rate.", "r²SCAN+rVV10": ["stays unless it decomposes", "stays unless it decomposes", "stays unless it decomposes"], "rev-vdW-DF2": ["stays unless it decomposes", "stays unless it decomposes", "stays unless it decomposes"], "optB88-vdW": ["stays unless it decomposes", "stays unless it decomposes", "stays unless it decomposes"]}, "SiO₂": {"r²SCAN+rVV10": ["reacts too slowly to stay", "doesn't stay", "doesn't stay"], "rev-vdW-DF2": ["reacts too slowly to stay", "doesn't stay", "doesn't stay"], "optB88-vdW": ["reacts too slowly to stay", "doesn't stay", "doesn't stay"], "HSE06-D3(BJ)": ["reacts too slowly to stay", "doesn't stay", "doesn't stay"], "ωB97M-V": ["reacts too slowly to stay", "reacts too slowly to stay", "doesn't stay"]}}, "log10_of_the_precursor's_uptake_on_W(110)_over_that_on_SiO₂": {"without the inhibitor": {"r²SCAN+rVV10": [7.6, 8.0, "7.0 to 9.6"], "rev-vdW-DF2": [8.5, "7.9 to 9.6", "7.5 to 11.0"], "optB88-vdW": [4.5, "4.7 to 6.4", "4.8 to 8.3"], "spread": [4.0, 3.3, 2.7]}}, "at_250_C": {"the inhibitor": "By r²SCAN+rVV10, on W(110) the inhibitor stays unless it decomposes, and on SiO₂ it doesn't stay. On W(110) the layer's form comes from scission of its O–H bond, but a lone molecule mostly reacts by scission of one of its C–H bonds, from which no way to that form was calculated. On W(110) no rate is given for the layer's loss by heat. On SiO₂ the inhibitor would react in about 10^3.6 s, so a longer dose or a slightly lower barrier would leave some of it.", "without the inhibitor": "By r²SCAN+rVV10, on W(110) the precursor binds by 6.1 eV and stays, and is assumed to be taken up at every collision, which is an upper limit, as any barrier on its way in is left out. On W(110) its bound state already has a bond far longer than in the gas, and so is partly reacted. On SiO₂ the precursor is taken up by reacting (O–H* + Ru(tmm)(CO)₃ → O–Ru(CO)₃(tmm·H)*), at about 10^-4 s⁻¹. Its calculated uptake is at least tenfold faster on W(110) by all 3 methods."}}, "run_times": {"about": "Measured hours of all the calculations that this pair draws on, most of which other records share. A card is a GPU.", "programs": ["dft", "dft", "PET-MAD-S 1.6.0", "simple-dftd3 1.7"], "r²SCAN+rVV10": {"core_hours": 946.92, "card_hours": 0.22}, "rev-vdW-DF2": {"core_hours": 118.69}, "optB88-vdW": {"core_hours": 134.1}, "HSE06-D3(BJ)": {"core_hours": 1.41, "card_hours": 0.1}, "ωB97M-V": {"core_hours": 5.08, "card_hours": 0.23}, "searches, and other runs": {"core_hours": 501.62, "card_hours": 0.28}}}